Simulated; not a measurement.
{"formula": "HfS2", "space_group": "R-3m", "property": "point defect", "of": {"defect": "O on S's site"}, "method": {"name": "HSE06 supercell at one k-point, with the atoms held where r²SCAN+rVV10 left them after a search in PBEsol, and corrected for its size", "program": "VASP 6.6.1, with our DFT code for the band gap and the permittivities, and pydefect 0.10.1 for the correction", "known_error": "This sort of defect wasn't checked systematically, but donors' levels deeper than 0.1 eV were 0.3 eV from measured ones on average, and anion vacancies' 0.5 eV."}, "notes": ["Charges from +2 to −2 were calculated, in a supercell of 48 atoms whose images lie 10.3 Å apart. There, at one mean-value k-point, away from Γ, VASP relaxed 15 defect structures with PBEsol, and then, with r²SCAN+rVV10, the best at each charge that the defect held. A relaxation stops, often at its first step in the second functional, once it is predicted to gain under 4 meV more in the first or 8 meV in the second, and that gain is counted. One that runs out of steps may have up to 50 meV left. The size correction (after Kumagai and Oba) uses a static permittivity of 5 to 36 by axis.", "VASP then ran HSE06 on one of the defect's structures and on the perfect cell, with the atoms held. Those are the states that were stable in r²SCAN or might become so, and the hybrid hasn't tested any other charge. The valence-band top is the perfect cell's highest level, moved by r²SCAN's step from its k-point to the true top, and the gap of 1.8 eV is HSE06's by our DFT code. These values leave out spin–orbit coupling, which hardly changes the ground state's gap.", "An electron that might trap itself beside it wasn't sought. Only the nearest neighbours are listed, so longer bonds may be left out.", "The remaining notes are on the crystal's structure and ground state.", "The gap in r²SCAN+rVV10 is typically 20 to 30% too narrow, by our tests."], "caution": "The crystal's structure or ground state is in some doubt; see the notes after the results.", "structure": {"cell": {"a": 3.633, "c": 18.021}, "sites": [["Hf", "3a", 0, 0, 0], ["S", "6c", 0, 0, 0.2536]], "relaxed_in": "r²SCAN+rVV10", "starting_structure": "a calculated one from the Alexandria database"}, "values": {"host_band_gap_eV": 1.78, "stable_charges": [0], "transition_levels": []}, "ground_state": {"method": "r²SCAN+rVV10", "program": "our DFT code", "energy_above_hull_meV_per_atom": 7, "magnetic_order": "none"}, "notes_on_the_results": {"notes": ["The defect is neutral at every Fermi level, with no level found in the gap. No positive state was found to be stable in the gap. No negative state was found to be stable in the gap.", "Counting from the valence-band top, the study from r²SCAN+rVV10's energies, in the same gap, has no level in the gap.", "At a charge of 0, it has 3 Hf at 2.09 Å, where S had 3 Hf at 2.54 Å, and lies 0.8 Å off the site.", "The remaining notes are on the crystal's structure and ground state.", "The crystal lies 7 meV per atom above another structure of this formula, in space group P-3m1."]}, "run_times": {"this_property": ["Our DFT code, r²SCAN single point, 2 runs (3 atoms): 3 s (196 k-points) and 4 s (500 k-points) on 4 vCPUs (AMD EPYC).", "Our DFT code, r²SCAN single point with band energies, 3 runs (3 atoms): from 5 s (196 k-points, bands at 16 k-points) to 6 s (196 k-points, bands at 99 k-points) on 4 vCPUs (AMD EPYC), summing to 16 s.", "Our DFT code, HSE06 single point with band energies (3 atoms, 256 k-points, bands at 3 k-points): 31 s on 16 vCPUs (AMD EPYC).", "Our DFT code, r²SCAN DFPT Γ-point phonons, permittivity and Born charges with their ground state (3 atoms, 242 k-points, further k-points of its own for the field's response): 21 s on 4 vCPUs (AMD EPYC).", "pydefect, finite-size charge corrections, 18 runs: 2 to 3 s each on 4 vCPUs, summing to 43 s.", "Its runs, timed or not, include those on the perfect crystal, and the semilocal search for the defect's structures."]}}